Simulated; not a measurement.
{"formula": "Sc6BBi2", "space_group": "Fm-3m", "property": "magnetic ordering temperature, exchange couplings and magnons", "method": {"name": "r²SCAN linear response, with a classical Monte Carlo", "program": "The DFT code and UppASD 6.0.2"}, "notes": ["The spins are turned slightly, with all the electrons free to relax, and the energy is mapped on E = −Σ J e·e over pairs of unit vectors, so a positive J favours parallel spins.", "The Curie–Weiss temperature is much rougher than an ordering temperature, and can have the wrong sign where couplings compete.", "A coupling's neighbours are the number of such pairs that an atom of its first site has, on average.", "The values leave out spin–orbit coupling.", "The remaining notes are on the crystal's structure and ground state.", "r²SCAN can give a metal moments that are too large, or that the real one lacks, and can choose the wrong order."], "caution": "Some of these results are doubtful; see the notes after them.", "structure": {"cell": {"a": 9.262}, "sites": [["Sc", "24e", 0.2516, 0, 0], ["B", "4a", 0, 0, 0], ["Bi", "8c", 0.25, 0.25, 0.25]], "relaxed_in": "r²SCAN", "starting_structure": "a calculated one from the Alexandria database"}, "values": {"curie_temperature_K": 414, "mean_field_temperature_K": 571, "curie_weiss_temperature_K": 571, "model_keeps_the_order": true, "magnon_bandwidth_meV": 587, "mean_spins_with_what_they_induce_μB": {"Sc": 0.72}, "chief_couplings": [{"pair": "Sc–Sc", "distance_Å": 3.25, "neighbours": 4, "J_meV": 22.3}, {"pair": "Sc–Sc", "distance_Å": 3.3, "neighbours": 4, "J_meV": 8.9}, {"pair": "Sc–Sc", "distance_Å": 4.6, "neighbours": 1, "J_meV": -5.6}, {"pair": "Sc–Sc", "distance_Å": 4.63, "neighbours": 4, "J_meV": 1.6}, {"pair": "Sc–Sc", "distance_Å": 4.66, "neighbours": 1, "J_meV": 12.2}, {"pair": "Sc–Sc", "distance_Å": 5.67, "neighbours": 16, "J_meV": 1.5}, {"pair": "Sc–Sc", "distance_Å": 6.55, "neighbours": 4, "J_meV": -1.6}, {"pair": "Sc–Sc", "distance_Å": 6.55, "neighbours": 8, "J_meV": 1.1}]}, "ground_state": {"method": "r²SCAN", "program": "dft", "energy_above_hull_meV_per_atom": 76, "magnetic_order": "ferromagnetic"}, "notes_on_the_results": {"notes": ["In this calculation it is a metal. The moment on Bi (0.14 μB) counts as induced, and not as a spin. Induced moments are by Hirshfeld's partitioning.", "All of one atom's couplings add up to: Sc +148 meV. The model fades them out between 12 and 24 Å, and each sum is of the faded ones, though the chief couplings are given whole.", "In the model this order is stable against every small turn, so no spiral, canting or other order lies lower.", "Moments this small change their size as they turn, which the model leaves out, so the temperatures may be wrong by a factor of two or more.", "The magnons are from linear spin-wave theory without anisotropy, and the stiffness D of ħω = Dq² is 485 meV Å². That is an exchange stiffness A of 4.2 pJ/m. But the long waves depend too much on distant couplings for that to be given as a value. The higher magnons would be broadened by the electrons' spin flips. The model holds these small moments at a fixed size, so its magnons may be far off.", "The response is on a k-mesh of 432 points, with a smearing of 0.1 eV.", "A metal's distant couplings converge slowly. In our test on 142 metals of up to 16 atoms, by the force theorem, a k-mesh 1.5 times as fine, with the couplings faded out by 36 Å, changed the mean-field temperature by a median 1%. It changed those stiffnesses and magnon speeds that we would give as values by a median 3%, and one in ten by over 14%, and it reversed the order's stability against small turns in 9 of the metals."]}, "run_times": {"this_property": ["r²SCAN single point (9 atoms, 4×4×4 k-mesh, spin-polarised, light settings): 4 s on 4 vCPUs (AMD EPYC).", "r²SCAN single point with exchange couplings (9 atoms, 432 k-points, spin-polarised): 6.7 min on 8 vCPUs (Intel Xeon).", "UppASD, classical Heisenberg Monte Carlo temperature scan with the model's ground state and spin waves (6 spins and 5,214 couplings per cell, supercells of some thousands of spins): 5.4 min on 4 vCPUs (Intel Xeon).", "Together these used 75 vCPU-minutes."]}}